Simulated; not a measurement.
{"formula": "C6H18N2O6S2Zn", "space_group": "C2/c", "property": "relaxed structure and formation energy", "method": {"name": "r²SCAN+rVV10", "program": "dft", "known_error": "On molecular and organic crystals with hydrogen in our tests, none with a Hubbard U, it put 14 formation energies 0.1 eV per atom below their measured enthalpies, and made volumes 5% too small, on average. Its competing phases and elements may have used one too. Put on one zero, their energies agreed within 0.13 meV per atom in nine of ten, but about one magnetic run in fifty ended in another state."}, "notes": ["The hull is built from a list of measured and predicted phases of these elements, in the same method. Most of those were relaxed by a learned potential and then loosely by DFT, which in a few left the potential's cell as it was.", "The formation energy leaves out zero-point energy, which matters with so much hydrogen, and in our tests those of compounds rich in N–H bonds lay 0.06 to 0.19 eV per atom below their measured enthalpies.", "An organic compound can lie far above the hull and still keep, since its bonds change only over high barriers.", "The groups are judged by their atoms' distances, and leave out bonds to metals.", "A label such as H1 counts that element's sites, in the structure's order.", "The formation energy is relative to N₂ molecules, H₂ molecules, hcp Zn, graphite, O₂ molecules and orthorhombic S₈.", "Our list of phases has no other structure of this formula, so none was compared.", "The gap in r²SCAN+rVV10 is typically 20 to 30% too narrow, by our tests."], "values": {"formation_energy_eV_per_atom": -0.566, "energy_above_hull_meV_per_atom": 134, "cohesive_energy_eV_per_atom": 4.08, "band_gap_eV": 5.19, "gap_is_direct": true, "least_direct_gap_eV": 5.19, "density_g_per_cm3": 1.75, "volume_Å3_per_atom": 9.32, "magnetic_order": "none", "covalent_groups_of_non_metals_per_formula_unit": {"C6H18N2": 1, "SO3": 2}, "dimensions_of_bonding": 1, "is_polar": false, "nearest_neighbours_Å": {"N–H": 1.04, "H–C": 1.09, "O–S": 1.52, "Zn–O": 1.93}, "neighbours": {"N": "3 H at 1.04 Å and 1 C at 1.49 Å", "H1": "1 N at 1.04 Å, facing 1 O at 1.81 Å (N–H···O 169°)", "H2 and H3": "1 N at 1.04 Å, facing 1 O at 1.72 to 1.74 Å (N–H···O 168 to 172°)", "H4, H5, H6, H7, H8 and H9": "1 C at 1.09 to 1.10 Å", "Zn": "4 O (2 at 1.93 and 2 at 1.96 Å) [ZnO₄ tetrahedron, angles 103 to 124°]", "C1": "2 H at 1.09 Å (108° apart), 1 N at 1.49 Å and 1 C at 1.52 Å (N–C–C 111°)", "C2 and C3": "2 H at 1.10 Å (107° apart) and 2 C at 1.52 Å (C–C–C 112°)", "O1 and O2": "1 S at 1.54 to 1.56 Å and 1 Zn at 1.93 to 1.96 Å (S–O–Zn 123 to 124°)", "O3": "1 S at 1.52 Å", "S": "3 O (1 at 1.52, 1 at 1.54 and 1 at 1.56 Å)"}, "lowest_mixture_of_other_formulas": [{"formula": "H2O", "space_group": "R-3", "share_of_atoms": 0.4, "formation_energy_eV_per_atom": -1.067, "structure_is_from": "the Materials Project"}, {"formula": "(NH4)2S", "space_group": "Fm-3m", "share_of_atoms": 0.183, "formation_energy_eV_per_atom": -0.377, "structure_is_from": "OQMD"}, {"formula": "(NH4)2CO3·H2O", "space_group": "Pnma", "share_of_atoms": 0.162, "formation_energy_eV_per_atom": -0.855, "structure_is_from": "OQMD"}, {"formula": "C", "share_of_atoms": 0.162}, {"formula": "ZnS", "space_group": "F-43m", "share_of_atoms": 0.057, "formation_energy_eV_per_atom": -0.973, "structure_is_from": "the Materials Project"}, {"formula": "(NH4)2S5", "space_group": "P2_1/c", "share_of_atoms": 0.036, "formation_energy_eV_per_atom": -0.3, "structure_is_from": "the Materials Project"}], "energy_above_that_mixture_meV_per_atom": 134}, "measured": ["Measured at an unlisted temperature: a = 21.187 Å, b = 8.535 Å, c = 8.078 Å and β = 109.33° (Tiwari et al., RSC Advances, 2015; COD 7223140). The relaxed volume is 5.3% smaller. In the measured cell, the relaxed fractional coordinates put every atom but H within 0.14 Å of its measured place, and every H within 0.36 Å. A measured place of H is often rough, above all where it was found with X-rays, which hardly see H and put it too near the atom that it is bonded to.", "Measured: volume 9.85 Å³/atom (296 K, diffraction)."], "structure": {"cell": {"a": 20.112, "b": 8.481, "c": 8.037, "beta": 107.83}, "sites": [["N", "8f", 0.0903, 0.1403, 0.0031], ["H", "8f", 0.0474, 0.1986, 0.019], ["H", "8f", 0.0856, 0.1418, 0.8703], ["H", "8f", 0.0901, 0.0247, 0.0461], ["H", "8f", 0.1319, 0.1773, 0.3422], ["H", "8f", 0.1459, 0.3487, 0.0888], ["H", "8f", 0.1959, 0.0516, 0.3071], ["H", "8f", 0.1961, 0.1925, 0.0444], ["H", "8f", 0.2113, 0.3985, 0.413], ["H", "8f", 0.2245, 0.2027, 0.6532], ["Zn", "4e", 0, 0.4728, 0.25], ["C", "8f", 0.1557, 0.2222, 0.1043], ["C", "8f", 0.1776, 0.174, 0.2951], ["C", "8f", 0.2341, 0.2818, 0.4077], ["O", "8f", 0.0182, 0.3339, 0.4545], ["O", "8f", 0.0849, 0.4206, 0.75], ["O", "8f", 0.0898, 0.1497, 0.6601], ["S", "8f", 0.0908, 0.3181, 0.5968]], "relaxed_in": "r²SCAN+rVV10", "before_relaxation": {"source": "a measured one from the Crystallography Open Database", "space_group": "C2/c", "cell": {"a": 21.187, "b": 8.535, "c": 8.078, "beta": 109.33}, "sites": [["N", "8f", 0.0876, 0.1401, 0.0126], ["H", "8f", 0.0555, 0.187, 0.026], ["H", "8f", 0.0829, 0.142, 0.905], ["H", "8f", 0.0874, 0.042, 0.049], ["H", "8f", 0.1385, 0.2045, 0.3461], ["H", "8f", 0.1475, 0.3284, 0.0912], ["H", "8f", 0.1846, 0.0701, 0.3189], ["H", "8f", 0.1858, 0.1801, 0.0604], ["H", "8f", 0.2242, 0.3838, 0.3973], ["H", "8f", 0.23, 0.2402, 0.6498], ["Zn", "4e", 0, 0.4718, 0.25], ["C", "8f", 0.152, 0.216, 0.1084], ["C", "8f", 0.1747, 0.181, 0.3013], ["C", "8f", 0.2357, 0.2735, 0.4042], ["O", "8f", 0.019, 0.3318, 0.4533], ["O", "8f", 0.0799, 0.4164, 0.7513], ["O", "8f", 0.0844, 0.15, 0.6654], ["S", "8f", 0.0864, 0.3148, 0.6034]]}}, "notes_on_the_results": {"notes": ["DFT reaches this structure both by itself and after a learned potential has taken the relaxation's first steps. No distortion of lower symmetry was looked for, except any that an order of spins or orbitals brings, so the crystal may be unstable against one.", "Its volume ends 5% smaller than in the measured structure from which it began. The calculation leaves out thermal and zero-point expansion.", "Through its 4 O, Zn shares corners with 4 S. Through its 3 O, S shares corners with 2 Zn. That count leaves out N and C.", "The strongest bonds, judged by their lengths, form chains and separate C₆H₁₈N₂ groups, and the shortest contact between those is H–O at 1.72 Å. Between atoms other than H it is N–O at 2.75 Å.", "The relaxed crystal is itself among the listed phases, and the Materials Project or the COD lists a sample in its space group.", "No moments survive from a start with parallel spins.", "The band gap is direct, at Γ. The valence bands are as high at a point near k = (0, 0.4, 0), to within 0.01 eV. Here k is in the reciprocal axes of the conventional cell."]}, "run_times": {"relaxation_and_ground_state": ["The learned potential PET-MAD, first guess at the structure, which DFT may not use (70 atoms): 40 s on 4 vCPUs (AMD EPYC).", "r²SCAN+rVV10 single point, 2 runs (70 atoms, spin-polarised): 14 s (15 k-points) and 17 s (16 k-points) on 16 vCPUs (AMD EPYC).", "r²SCAN+rVV10 relaxation, 5 runs (70 atoms): from 13 s (9 k-points, 5 steps) to 30 s (15 k-points, 13 steps) on 16 vCPUs, summing to 1.9 min.", "r²SCAN+rVV10 single point with band energies, 2 runs (70 atoms, 16 k-points): 13 s (bands at 15 k-points) and 23 s (bands at 55 k-points) on 16 vCPUs (AMD EPYC).", "Together these used 50 vCPU-minutes."]}}